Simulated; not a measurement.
{"formula": "Tl2Ba2CaCu2O8", "space_group": "I4/mmm", "property": "sound speeds, the Debye temperature, and rough estimates of the thermal conductivity", "method": {"name": "Christoffel's equation for sound, starting from the crystal as relaxed in r²SCAN+rVV10", "program": "dft", "run_in": "r²SCAN+rVV10", "by_quantity": ["Debye temperature, longitudinal speed of sound, transverse speed of sound: r²SCAN+rVV10, from the elastic constants"], "in_general": "The elastic constants, from strained cells in the ground state's own method, give the speeds and the Debye temperature. Cahill's model gives the conductivity of a glass, and Slack's formula a rough one for the crystal, with no scattering calculated and the anharmonicity guessed from Poisson's ratio. In our test on 51 measured crystals, with r²SCAN's elastic constants, Slack's was typically off by a factor of 2.6, either way. The ground state's own program gives the stresses. Our own scripts fit the elastic constants to them, and apply the published formulas.", "caveats": ["The ground state's runs didn't search the filling of the open d or f shell, so a state of lower energy, perhaps with a gap, may have been missed."]}, "structure": {"cell": {"a": 3.829, "c": 29.78}, "sites": [["Tl", "4e", 0, 0, 0.288], ["Ba", "4e", 0, 0, 0.1169], ["Ca", "2a", 0, 0, 0], ["Cu", "4e", 0, 0, 0.4496], ["O", "4e", 0, 0, 0.2191], ["O", "4e", 0, 0, 0.3551], ["O", "8g", 0, 0.5, 0.0519]], "relaxed_in": "r²SCAN+rVV10", "starting_structure": "a calculated one from the Materials Project"}, "values": {"longitudinal_sound_speed_of_a_polycrystal_in_km/s": 4.75, "shear_sound_speed_of_a_polycrystal_in_km/s": 2.64, "Debye_mean_of_the_sound_speeds_in_km/s": 2.93, "highest_sound_speed_in_any_direction_in_km/s": 5.14, "lowest_sound_speed_in_any_direction_in_km/s": 2.41, "acoustic_impedance_of_a_polycrystal_in_MRayl": 35.4, "Debye_temperature_from_the_elastic_constants_in_K": 357, "least_lattice_thermal_conductivity_at_300_K_by_Cahill's_model_in_W/(m_K)": 0.85, "lattice_thermal_conductivity_at_300_K_by_Slack's_formula_in_W/(m_K)": null}, "notes_on_the_results": {"notes": ["Sound, from the elastic constants by the DFT code's r²SCAN+rVV10: in a polycrystal 4.75 km/s lengthwise and 2.64 in shear, from a bulk modulus of 99.0 GPa, a shear modulus of 51.9 GPa and a density of 7.45 g/cm³. Its acoustic impedance is 35.4 MRayl.", "The three waves' speeds in km/s are 4.95, 3.06 and 2.41 along a; 4.49, 2.41 and 2.41 along c. Over all directions they range from 2.41 to 5.14.", "Debye temperature: 357 K, from a mean speed of 2.93 km/s, which is over the single crystal's directions and weights the slowest waves most.", "Cahill's model gives 0.85 W/(m K) at 300 K for the conductivity that its lattice would have as a glass, which is roughly the least that it could have.", "In r²SCAN+rVV10 it is a metal, whose electrons carry and scatter heat, so Slack's estimate is left out."]}, "run_times": {"this_calculation": ["r²SCAN+rVV10 relaxation in a fixed cell for the elastic constants, 7 runs (30 atoms, 9×9×9 k-mesh, spin-polarised): from 19 min (6 steps) to 2.3 h (10 steps) on 16 vCPUs, summing to 7.0 h."]}}